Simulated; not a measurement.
{"formula": "K2PrZr(PO4)3", "space_group": "P2_13", "property": "band gap under pressure", "method": {"name": "r²SCAN, from cells of slightly less and more volume with the shape and atoms relaxed, at 0 K", "program": "our DFT code", "known_error": "In our tests of r²SCAN on nine mostly stiff crystals without moments, the gap's dE/d ln V was on average 1.0 eV from the measured one and its dE/dP 7 meV per GPa, though a soft crystal's error per GPa can be many times that; none of those tests used our PAW files with 4f in the core."}, "notes": ["The remaining notes are on the crystal's structure and ground state.", "Pr is calculated as trivalent, with its 4f electrons held in the core, so their moment and levels are left out. Its PAW file is pslibrary's, regenerated with an added f projector that was set by agreement with VASP.", "Pr's filled 4f level can really lie above the anions' bands, and narrow the gap greatly.", "The gap in r²SCAN is usually too narrow, unless a real 4f level lies inside it."], "caution": "Some of these results are doubtful; see the notes after them.", "values": {"gap_slope_with_pressure_meV_per_GPa": null, "gap_slope_with_log_volume_eV": null, "least_direct_gap_slope_with_log_volume_eV": null, "hydrostatic_bulk_modulus_GPa": 60.9}, "structure": {"cell": {"a": 10.525}, "sites": [["K", "4a", 0.0742, 0.0742, 0.0742], ["K", "4a", 0.3054, 0.3054, 0.3054], ["Pr", "4a", 0.5748, 0.5748, 0.5748], ["Zr", "4a", 0.8541, 0.8541, 0.8541], ["P", "12b", 0.045, 0.7514, 0.1175], ["O", "12b", 0.0078, 0.4806, 0.7062], ["O", "12b", 0.0132, 0.1258, 0.3399], ["O", "12b", 0.0257, 0.855, 0.2167], ["O", "12b", 0.0864, 0.1883, 0.7368]], "relaxed_in": "r²SCAN", "starting_structure": "a calculated one from the Materials Project"}, "ground_state": {"method": "r²SCAN", "program": "our DFT code", "energy_above_hull_meV_per_atom": 25, "band_gap_eV": 5.24, "magnetic_order_without_4f_moments": "none"}, "notes_on_the_results": {"notes": ["With 2% less and more volume (steps of 0.02 in ln V), and the shape and atoms relaxed, the pressure changes by +1.21 and −1.22 GPa, which is a bulk modulus of 60.9 GPa.", "The r²SCAN gap changes by +64 meV when squeezed and by −85 meV when stretched. Those make no single slope. The squeezed side alone gives a dE/d ln V of −3.22 eV and the stretched side −4.24, and neither counts as a result.", "The least direct gap changes by +64 meV when squeezed and by −85 meV when stretched. Those make no single slope. The squeezed side alone gives a dE/d ln V of −3.22 eV and the stretched side −4.24, and neither counts as a result.", "Its elastic constants didn't settle whether the structure is mechanically stable, and these results are for it with its symmetry kept."]}, "run_times": {"this_property": ["Our DFT code, r²SCAN relaxation in a fixed cell, 3 runs (76 atoms, 32 k-points): from 73 s (5 steps) to 2.4 min (7 steps) on 16 vCPUs (Intel Xeon), summing to 5.0 min.", "Our DFT code, r²SCAN single point with band energies, 3 runs (76 atoms, 3×3×3 k-mesh, bands at 24 k-points): 65 to 79 s each on 16 vCPUs (Intel Xeon), summing to 3.5 min.", "Together these used 2.3 vCPU-hours."]}}